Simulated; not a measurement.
{"formula": "AlN", "space_group": "P6_3mc", "property": "a dopant's or impurity's charge states, levels and formation energy", "of": {"defect": "interstitial Mg"}, "series": ["Guests between the atoms in AlN (P6_3mc)", "Mg between the atoms in different crystals"], "results": {"r²SCAN": {"method": {"name": "r²SCAN supercell at one k-point, searched from several starting structures in PBEsol, with more supplied afterwards, corrected for its size, and set against HSE06's band edges, with the energies of the states that are stable or nearly so from a larger supercell of 156 atoms", "program": "VASP 6.6.1 for the supercells and the alignment of the band edges, and our DFT code for the host's permittivities, gap in HSE06 and competing phases, with our own scripts for the search, the relaxations and the size correction", "known_error": "As it's run here, against 10 measured levels of interstitials (all in Si or Ge), this method was 0.08 eV off on average, or 7% of the gap (18% at worst), where guessing mid-gap is 27% off. Any that it didn't find in the gap (2) count as at its edge. That passed our mark. The tests of the method as it's run here weren't blind: the calculation, and our rules for which values count, were refined after results on those cases had been seen, though nothing was fitted to them. Formation energies were checked only for 8 interstitial 3d metals in Si, and were 0.43 eV (16%) from measured ones on average, and mostly too low.", "formation_energies": "They are VASP's, all raised by 0.03 eV, which is our DFT code's difference from it on single points at a charge of +2, each with its own elements. That is because VASP's PAW files here are lighter."}, "values": {"host_band_gap_in_HSE06_eV": 5.6, "stable_charges": [2, 0], "further_charges_may_be_stable": true, "transition_levels": [{"charges": "+2/0", "above_valence_band_eV": 4.88, "below_conduction_band_eV": 0.72}], "formation_energy_with_fermi_level_at_valence_band_top_eV": {"+2": -1.03, "0": 8.72}, "formation_energy_with_fermi_level_in_mid_gap_eV": 4.57, "growth_for_these_energies": {"favours_the_defect": "most", "chemical_potentials_from_elements_at_0_K_eV": {"Mg": 0.0}, "in_equilibrium_with": ["elemental Mg"]}}, "bader_charges": {"method": "Bader's partition of r²SCAN's density in our DFT code, on VASP's structures and spins, in units of e. They are usually much smaller than formal charges.", "doubt": "For this defect, or for many in silicon, our DFT code warned of the partition, or left some electrons in basins without a nucleus. So all these charges may be far off.", "by_the_cell's_charge": {"+2": {"guest": 1.67, "nearest_neighbours": [{"element": "Al", "count": 3, "mean_charge": 2.48, "in_the_perfect_crystal": 2.5}, {"element": "N", "count": 6, "mean_charge": -2.5, "in_the_perfect_crystal": -2.5}]}, "0": {"guest": 1.68, "nearest_neighbours": [{"element": "N", "count": 4, "mean_charge": -2.51, "in_the_perfect_crystal": -2.5}]}, "−1": {"guest": 1.67, "nearest_neighbours": [{"element": "Al", "count": 1, "mean_charge": 0.58, "in_the_perfect_crystal": 2.5}, {"element": "N", "count": 4, "mean_charge": -2.53, "in_the_perfect_crystal": -2.5}]}}}, "second_code": {"method": "Our DFT code repeated the stable states in r²SCAN as single points on VASP's structures and spins, with its own PAW files and its own energies of the elements. It then searched each for a lower electronic state, with the spin free and the atoms held. The structures, the band edges, any change in a larger supercell and any hydrogen-like estimate are taken from the first calculation, so those aren't checked.", "formation_energy_from_the_elements_in_mid_gap": {"VASP_eV": 4.53, "dft_eV": 4.57, "difference_as_percent": 0.7}, "search_by_charge": {"+2": "It found no state more than 0.05 eV lower.", "0": "It found no state more than 0.05 eV lower.", "−1": "It found no state more than 0.05 eV lower."}}}, "HSE06": {"method": {"name": "HSE06 supercell at one k-point, with the atoms relaxed from where r²SCAN left them after a search in PBEsol, and from the structures that were supplied afterwards, and corrected for its size, with r²SCAN's changes of energy in a larger supercell of 156 atoms", "program": "Our DFT code, after the semilocal runs in VASP 6.6.1, with our own scripts for the search, the relaxations and the size correction", "known_error": "As it's run here, against 9 measured levels of interstitials (all in Si or Ge), this method was 0.13 eV off on average, or 12% of the gap (28% at worst), where guessing mid-gap is 26% off. Any that it didn't find in the gap (2) count as at its edge. That missed our pass mark, since it lacked over a fifth of the levels. It gave no value for 1 more. The tests of the method as it's run here weren't blind: the calculation, and our rules for which values count, were refined after results on those cases had been seen, though nothing was fitted to them."}, "values": {"host_band_gap_eV": 5.6, "stable_charges": null, "transition_levels": [{"charges": "+2/0", "above_valence_band_eV": null, "below_conduction_band_eV": null}]}}, "DD-RSH-CAM": {"method": {"name": "DD-RSH-CAM supercell at one k-point, with the atoms relaxed from where r²SCAN left them after a search in PBEsol, and from the structures that were supplied afterwards, and corrected for its size, with r²SCAN's changes of energy in a larger supercell of 156 atoms", "program": "Our DFT code, after the semilocal runs in VASP 6.6.1, with our own scripts for the search, the relaxations and the size correction", "known_error": "As it's run here, against 9 measured levels of interstitials (all in Si or Ge), this method was 0.23 eV off on average, or 20% of the gap (54% at worst), and mostly too high, where guessing mid-gap is 26% off. Any that it didn't find in the gap (2) count as at its edge. That missed our pass mark, since it lacked over a fifth of the levels. It gave no value for 1 more. The tests of the method as it's run here weren't blind: the calculation, and our rules for which values count, were refined after results on those cases had been seen, though nothing was fitted to them."}, "values": {"host_band_gap_eV": 6.4, "stable_charges": null, "transition_levels": [{"charges": "+2/0", "above_valence_band_eV": null, "below_conduction_band_eV": null}]}}}, "agreement": "This defect has settled charges or levels only in r²SCAN, so no other functional confirms them.", "formation_energy_from_the_elements_in_mid_gap": {"about": "The guest comes from its element at 0 K, and any atom that it replaces returns to its own, so no compound limits their chemical potentials. The Fermi level is in the middle of HSE06's gap, and each method has its own lowest charge there. The elements have r²SCAN's structures and magnetic orders in each method, but for weak moments and moves worth under 0.05 eV, and any change that r²SCAN found in a larger supercell is added in each. Unless it's noted otherwise, the r²SCAN and rev-vdW-DF2 values are VASP's, shifted by our DFT code's difference from it on single points in r²SCAN. The HSE06 value comes from the same code and supercells as its levels, with no dispersion forces. The rev-vdW-DF2 value comes from single points in VASP on r²SCAN's structures and spins, at each charge within 0.5 eV of the lowest in r²SCAN. HSE06's and rev-vdW-DF2's formation energies haven't been checked against measurements.", "r²SCAN": {"program": "VASP, shifted towards our DFT code", "charge": 2, "energy_eV": 4.57}, "HSE06": {"program": "our DFT code", "charge": 2, "energy_eV": 4.63, "by_charge_with_fermi_level_at_valence_band_top_eV": {"+2": -0.96}}, "rev-vdW-DF2": {"program": "VASP, shifted towards our DFT code", "charge": 2, "energy_eV": 4.66}, "agreement": {"on_the_sign": "they agree", "spread_eV": 0.09, "spread_as_percent_of_the_mean_size": 2}}, "explaining_quantities": {"about": "These are for the first supercell, and the charges that came out stable, except those whose energy is only an estimate. Each functional relaxes from the last one's structure, and stops once it's predicted to gain under 8 meV more (16 in r²SCAN, after its first step), so distances may be a few hundredths of an Å off its own minimum, or still the last one's. One k-point can split bonds that should be equal, by as much as 6% for a soft centre in a narrow gap, and so a splitting of that size doesn't show a real distortion. A guest's move off its site may be false too. Orbitals are Kohn–Sham ones at the supercell's one k-point, which misses the band edges, and count from that functional's own valence-band top with no correction for the cell's charge, so they aren't transition levels. The nearest atoms needn't all be bonded.", "host_band_edges_on_r²SCAN's_structure_with_the_mean_potentials_aligned": {"r²SCAN": {"valence_band_top_eV": 0.0, "conduction_band_bottom_eV": 4.91}, "HSE06": {"valence_band_top_eV": -0.65, "conduction_band_bottom_eV": 4.95}}, "host_static_permittivity_in_r²SCAN_principal_values": [7.8, 7.8, 9.2], "r²SCAN": {"moments_and_shares": "within VASP's atomic spheres", "by_charge": {"+2": {"nearest_atoms_Å": {"N": [2.01, 2.02, 2.02, 2.25, 2.26, 2.26], "Al": [2.26, 2.27, 2.27]}, "largest_move_of_a_host_atom_Å": 0.27, "the_cell's_moment_μB": 0, "highest_filled_orbital": {"eV": -0.26, "percent_on_the_guest": 0}, "lowest_empty_orbital": {"eV": 5.45, "percent_on_the_guest": 0}}, "0": {"nearest_atoms_Å": {"N": [1.95, 1.98, 2.08, 2.13], "Al": [2.39]}, "largest_move_of_a_host_atom_Å": 1.88, "the_cell's_moment_μB": 0, "highest_filled_orbital": {"eV": 2.75, "percent_on_the_guest": 0}, "lowest_empty_orbital": {"eV": 5.21, "percent_on_the_guest": 1}}, "-1": {"is_settled": false, "nearest_atoms_Å": {"N": [1.96, 1.98, 2.08, 2.1], "Al": [2.38]}, "largest_move_of_a_host_atom_Å": 1.83, "the_cell's_moment_μB": 1, "moment_on_the_guest_μB": 0.0, "highest_filled_orbital": {"eV": 4.13, "percent_on_the_guest": 1}, "lowest_empty_orbital": {"eV": 5.17, "percent_on_the_guest": 1}}}}, "HSE06": {"moments_and_shares": "Hirshfeld's and Voronoi's, in our DFT code", "by_charge": {"+2": {"is_settled": false, "nearest_atoms_Å": {"N": [2.01, 2.01, 2.01, 2.25, 2.26, 2.26], "Al": [2.28, 2.28, 2.29]}, "largest_move_of_a_host_atom_Å": 0.28, "the_cell's_moment_μB": 0, "highest_filled_orbital": {"eV": -0.26, "percent_on_the_guest": 0}, "lowest_empty_orbital": {"eV": 6.17, "percent_on_the_guest": 1}}, "0": {"is_settled": false, "nearest_atoms_Å": {"N": [1.95, 1.98, 2.08, 2.13], "Al": [2.39]}, "largest_move_of_a_host_atom_Å": 1.87, "the_cell's_moment_μB": 0, "highest_filled_orbital": {"eV": 2.92, "percent_on_the_guest": 0}, "lowest_empty_orbital": {"eV": 6.0, "percent_on_the_guest": 2}}, "-1": {"is_settled": false, "nearest_atoms_Å": {"N": [1.96, 1.97, 2.08, 2.11], "Al": [2.37]}, "largest_move_of_a_host_atom_Å": 1.83, "the_cell's_moment_μB": 1, "moment_on_the_guest_μB": 0.01, "highest_filled_orbital": {"eV": 4.49, "percent_on_the_guest": 1}, "lowest_empty_orbital": {"eV": 5.86, "percent_on_the_guest": 2}}}}, "DD-RSH-CAM": {"moments_and_shares": "Hirshfeld's and Voronoi's, in our DFT code", "by_charge": {"+2": {"is_settled": false, "nearest_atoms_Å": {"N": [2.0, 2.01, 2.01, 2.26, 2.27, 2.26], "Al": [2.27, 2.28, 2.28]}, "largest_move_of_a_host_atom_Å": 0.28, "the_cell's_moment_μB": 0, "highest_filled_orbital": {"eV": -0.27, "percent_on_the_guest": 0}, "lowest_empty_orbital": {"eV": 7.07, "percent_on_the_guest": 1}}, "0": {"is_settled": false, "nearest_atoms_Å": {"N": [1.95, 1.97, 2.08, 2.13], "Al": [2.37]}, "largest_move_of_a_host_atom_Å": 1.86, "the_cell's_moment_μB": 0, "highest_filled_orbital": {"eV": 3.15, "percent_on_the_guest": 0}, "lowest_empty_orbital": {"eV": 6.98, "percent_on_the_guest": 2}}, "-1": {"is_settled": false, "nearest_atoms_Å": {"N": [1.96, 1.97, 2.08, 2.11], "Al": [2.37]}, "largest_move_of_a_host_atom_Å": 1.82, "the_cell's_moment_μB": 1, "moment_on_the_guest_μB": 0.01, "highest_filled_orbital": {"eV": 4.72, "percent_on_the_guest": 1}, "lowest_empty_orbital": {"eV": 6.84, "percent_on_the_guest": 2}}}}}, "structure": {"host": {"relaxed_in": "r²SCAN", "relaxed_by": "our DFT code", "cell": {"a": 3.107, "c": 4.979}, "sites": [["Al", "2b", "1/3", "2/3", 0], ["N", "2b", "1/3", "2/3", 0.3816]], "starting_structure": "a measured one from the Crystallography Open Database"}, "defect_in_r²SCAN": {"supercell_vectors_Å": [[7.768, 2.691, -4.979], [-1.554, 8.072, -4.979], [7.768, 2.691, 4.979]], "the_16_nearest_atoms_from_the_guest_by_charge_Å": {"+2": [["N", 1.53, -0.88, 0.97], ["N", -1.54, -0.88, 0.97], ["N", -0.01, 1.77, 0.97], ["N", -1.5, 0.87, -1.44], ["Al", -1.74, -1.0, -1.05], ["N", 1.51, 0.87, -1.44], ["N", 0.0, -1.74, -1.44], ["Al", 0.0, 2.01, -1.05], ["Al", 1.74, -1.0, -1.05], ["Al", -0.01, -1.88, 1.68], ["Al", 1.63, 0.95, 1.68], ["Al", -1.64, 0.95, 1.68], ["Al", -3.1, 1.79, -0.87], ["Al", -0.01, -3.59, -0.89], ["Al", 3.1, 1.8, -0.89], ["N", -0.01, -3.59, 1.0]], "0": [["N", -0.1, 1.62, -1.08], ["N", -0.06, -0.24, 1.96], ["N", -1.61, -1.3, -0.22], ["N", 1.37, -1.26, -1.02], ["Al", -0.4, -1.83, -1.48], ["Al", -0.09, 1.61, 2.17], ["Al", 1.45, 2.42, -0.43], ["Al", -1.68, -1.22, 1.97], ["Al", 1.5, -1.23, 2.15], ["Al", -1.65, 2.4, -0.43], ["Al", 2.96, -0.34, -0.42], ["N", 1.47, 2.38, 1.47], ["Al", -3.2, -0.32, -0.31], ["N", -1.66, 2.39, 1.48], ["Al", -0.1, 1.49, -2.96], ["N", 2.99, -0.32, 1.48]], "-1, not settled": [["N", -0.13, 1.63, -1.09], ["N", -0.07, -0.24, 1.96], ["N", -1.6, -1.33, -0.1], ["N", 1.34, -1.26, -1.02], ["Al", -0.5, -1.77, -1.5], ["Al", -0.13, 1.62, 2.15], ["Al", 1.43, 2.41, -0.46], ["Al", -1.7, -1.23, 1.92], ["Al", 1.48, -1.24, 2.12], ["Al", -1.68, 2.4, -0.44], ["Al", 2.92, -0.35, -0.44], ["N", 1.44, 2.36, 1.45], ["Al", -3.17, -0.35, -0.37], ["N", -1.69, 2.42, 1.47], ["Al", -0.13, 1.44, -2.97], ["N", 2.97, -0.33, 1.46]]}}}, "notes": {"on all the methods": ["Charges from +2 to −1 were calculated, in a supercell of 64 atoms whose images lie 9.6 Å apart. There, at one mean-value k-point, away from Γ, VASP relaxed 47 defect structures with PBEsol, and then, with r²SCAN, the best at each charge that the defect held. A relaxation stops, often at its first step in the second functional, once it is predicted to gain under 4 meV more in the first or 8 meV in the second (16 after its first step), and that gain is counted. One that runs out of steps may have up to 50 meV left. The size correction (after Kumagai and Oba) uses a static permittivity of 7.8 to 9.2 by axis. Of the structures in PBEsol, 36 began from random places, at charges of +2, +1 and 0. Where PBEsol left other forms near the best there, the lowest few were relaxed in r²SCAN too. Last, two in PBEsol began from the best structure of a nearby charge. That stage, with its finds carried to nearby charges, lowered the first supercell's own state by 0.31 eV at 0. Since the first supercell's size can decide between close structures, one more of them, at a charge of +2, was relaxed in r²SCAN in a larger one too. No clearly lower state came of that. After all that, two more structures were supplied, since other runs of ours suggested a lower state or a further stable charge. At 0 and −1 there were two that we had reached by relaxations, at this charge or others, from a starting structure with the guest in a host atom's place and that atom beside it. Each was relaxed in r²SCAN in the first supercell and, if it was sound there, in the larger one, which decides. That lowered r²SCAN's own state by 0.37 eV at 0. At −1 it gave the only state that the defect holds by itself in r²SCAN. This study's search in PBEsol hadn't reached −1. Each form that we had reached so was also tried in PBEsol at any nearby charge where it seemed promising, and only the best were supplied.", "But for what was supplied, only its likeliest places and some random ones were calculated, so a lower one may have been missed.", "A guest that takes a host atom's site, and leaves that atom between the others, can count as this defect too, but the search often misses such forms. The values aren't compared with those of the two as separate defects, which may cost less.", "At a charge of 0 and −1 it has in effect taken one Al's site in the first supercell, so the atom without a site is the host's.", "Only the nearest neighbours are listed, so longer bonds may be left out.", "Every value leaves out spin–orbit coupling, which in r²SCAN hardly changes the host's gap.", "The host was relaxed with its symmetry kept. On a coarser k-mesh that both codes took, VASP's gap with the supercell's PAW files differs from our DFT code's in HSE06 by −0.013 eV (−0.2%), and in DD-RSH-CAM by −0.056 eV (−0.9%). The conduction-band bottom is set by our DFT code's gap, so depths below it from VASP's cells would change by as much against VASP's own.", "DD-RSH-CAM's share of exact exchange comes from the electronic permittivity in r²SCAN, and wasn't made self-consistent. Fitted to the screening in the random-phase approximation on r²SCAN's bands, its inverse range is 1.43 Å⁻¹.", "The search can still miss a lower structure. In 91 settled defects of a random sample, twelve further random starting structures at each charge that they held lowered the least energy at some Fermi level by over 0.1 eV in 11, in r²SCAN's first supercell. The median of those falls was 0.4 eV (17% of the gap), and the largest 1.9 eV. Counting unstable charges too, 27 of 424 states fell by over 0.1 eV. This record's values include no such further random structures.", "At a charge of 0, the stage with random starts replaced the search's earlier state, for a gain of under 0.5 eV. That earlier state didn't go on to any larger supercell or hybrid, where it could be the lower. ", "To scale any error here, 0.1 eV is 1.8% of this crystal's gap in HSE06. The tests and other runs of ours that the methods' notes cite mostly used earlier builds of the programs."], "on r²SCAN": ["Aligned by the mean electrostatic potential, HSE06's valence-band top lies 0.65 eV below r²SCAN's, and its conduction-band bottom 0.04 eV above r²SCAN's, whose gap is 4.91 eV with the supercell's settings. Unless it is said below, a deep level stays put while those edges move, so its depth changes by that edge's shift.", "With r²SCAN, VASP also relaxed the states that are stable or nearly so in a larger supercell, of 156 atoms whose images lie 12.3 Å apart, and corrected them likewise. That changed their energies by −0.10 eV at +2, +0.19 eV at 0 and +0.15 eV at −1. The results include those changes, while the structures are the first cell's. Any other charge takes the change of the nearest one that was repeated. Counting from the valence-band top, the first cell alone gave (+2/0) unsettled at 4.73 eV; (0/−1) at 5.51 eV. Not all of that is settled.", "The level (+2/0) is where those two charges cross, but the charge +1 may be stable between them, since the search for a trapped electron found, as its lowest, one that has at most a quarter of its orbital on any one atom, and whose depth this method can't give. Such a carrier can still be a small polaron that one atom shares with its neighbours. By r²SCAN or r²SCAN+rVV10, with the self-interaction taken out, most that we examined had over two thirds of their orbital on seven atoms. The charge of 0 may not be stable at all, since the state at a charge of +1 may lie lower.", "At a charge of +2, it has 6 N at 2.01 to 2.26 Å and 3 Al at 2.26 Å. At a charge of 0, it has 4 N at 1.95 to 2.13 Å, and one Al atom has moved 1.9 Å away from it. At a charge of −1, with one unpaired electron and 57% of the atoms' spin on three N and three Al, it has 4 N at 1.96 to 2.10 Å and 1 Al at 2.38 Å, and one Al atom has moved 1.8 Å away from it.", "At a charge of −1 the defect has more electrons than its kind usually holds. The extra electrons may be trapped on the host's atoms beside it, and no run shows whether they would be lower if trapped far away. The study stops at a charge of −1, though the defect may have room for more electrons. So a level may be missing, and the formation energy too high where the Fermi level is high.", "These further numbers aren't settled. A state at a charge of +1 isn't counted, since a carrier might trap itself more deeply. If it is counted, then by r²SCAN's own states, at +2, +1, 0 and −1, the metastable (+2/+1) lies 0.45 eV below the conduction-band bottom. At a charge of +1 the search for a trapped electron found one that is bound by 1.00 eV, but only 17% of it lies on its leading atom. The distortion that traps the electron costs 1.84 eV, so that its light would peak at 2.76 eV.", "A charge more negative than 0 would be unusual for this defect, and isn't counted. Whether a charge more negative than 0 is stable isn't known, since that turns on an energy that this method can't give.", "These numbers aren't settled, and are only for information. With the Fermi level at the valence-band top, the formation energy came out at 14.19 eV at a charge of −1. Counted from the valence-band top, the runs put the level (0/−1) at 5.47 eV.", "With the Fermi level less than 0.52 eV above the valence-band top its energy is below zero, so it would form until it had pushed the Fermi level back.", "HSE06 often makes so wide a gap too narrow, by a few tenths of an eV or, in the widest, by over 2 eV, so levels may lie further from one edge or both than is given, and one just inside the true gap may be missed. The edges' error also passes into the formation energies of charged states, and of those with a shallow or localised carrier.", "The chemical potentials rest on energies at 0 K in r²SCAN, by our DFT code, of the elements, the host and any competing phases, each relaxed within its symmetry and searched for lower magnetic states in small cells. Those phases were picked from lists of known and predicted crystals by earlier calculations and learned potentials' estimates, so one may have been missed. Unmeasured cells that seem to be only the host with a little of the guest weren't counted."], "on HSE06": ["Our DFT code then relaxed the perfect cell and five of the defect's structures in HSE06, on the same lattice. The perfect cell's atoms hardly moved. The valence-band top and the gap of 5.60 eV are HSE06's by our DFT code for the crystal's own cell, whose atoms were relaxed likewise, but on a k-mesh and with its symmetry kept. That hardly changed the gap.", "The study in r²SCAN has these doubts. A charge more negative than 0 would be unusual for this defect, and isn't counted. Whether a charge more negative than 0 is stable isn't known, since that turns on an energy that this method can't give. The hybrid started only from what was supplied, and from that study's structures, so a level beside a charge of −1 isn't settled here either.", "At each structure's end our DFT code searched for a lower electronic state, with the net spin free. The atoms were held in that search, so it can miss a state that is lower only once they have moved. For the states that count it found none more than 0.03 eV lower.", "Last, this hybrid relaxed the defect straight from each supplied structure. At 0 and −1 that gave the state that counts, whose gain on relaxing is from there.", "With r²SCAN, VASP also relaxed the states that are stable or nearly so in a larger supercell, of 156 atoms whose images lie 12.3 Å apart, and corrected them likewise. That changed their energies by −0.10 eV at +2, +0.19 eV at 0 and +0.15 eV at −1. HSE06 wasn't run in that cell, and its energies at those charges are given the same changes. Any other charge takes the change of the nearest one that was repeated.", "As the Fermi level rises through the gap, the defect's charge seems to go from +2 to 0, then −1. (+2/0) isn't settled: at a charge of +1, the search for a trapped electron found, as its lowest, one that has at most a quarter of its orbital on any one atom, and whose depth this method can't give. Such a carrier can still be a small polaron that one atom shares with its neighbours. By r²SCAN or r²SCAN+rVV10, with the self-interaction taken out, most that we examined had over two thirds of their orbital on seven atoms. Whatever that state's energy, the charges +2 and 0 cross 4.78 eV above the valence-band top and 0.82 eV below the conduction-band bottom. The charge of 0 may not be stable at all, since the state at a charge of +1 may lie lower. (0/−1) isn't settled, and came out 5.41 eV above the valence-band top and 0.19 eV below the conduction-band bottom.", "Counting from the valence-band top, the study from r²SCAN's energies, in the same gap, has (+2/0) unsettled at 4.87 eV; (0/−1) at 5.47 eV. Not all of that study's levels are settled.", "At a charge of +2, it has 6 N at 2.01 to 2.26 Å and 3 Al at 2.28 Å. At a charge of 0, it has 4 N at 1.95 to 2.13 Å, and one Al atom has moved 1.9 Å away from it. At a charge of −1, with one unpaired electron and 43% of the atoms' spin on four Al, it has 4 N at 1.96 to 2.11 Å and 1 Al at 2.37 Å, and one Al atom has moved 1.8 Å away from it.", "The defect's own relaxation in HSE06 gained 0.00 eV at +2, 0.01 eV at 0 and 0.01 eV at −1.", "The following capture's numbers are only for information, and aren't settled, since one of its two states isn't counted as stable. At a charge of −1 the defect can capture a hole from the valence-band top, which frees 5.41 eV. The atoms then move, by 1.6 amu^½ Å in mass-weighted distance, and give 0.78 eV to phonons, so the emission peaks at 4.62 eV. Of that relaxation, 0.19 eV is the correction for the cell's size, mostly for the ions' polarisation beyond it. The motion and its forces are only those within the cell. By the forces that set off that motion, the phonons' mean energy is 74 meV, and so the Huang–Rhys factor is 11. That makes the band 0.57 eV wide at half its height in the cold, and 0.60 eV at 300 K. The two states' parabolas cross 6.8 eV up, which is the classical barrier to capture without light. Any error in HSE06's gap passes into these energies.", "At a charge of −1 the defect has more electrons than its kind usually holds. The extra electrons may be trapped on the host's atoms beside it, and no run shows whether they would be lower if trapped far away. The study stops at a charge of −1, though the defect may have room for more electrons. So a level may be missing where the Fermi level is high.", "These further numbers aren't settled. A state at a charge of +1 isn't counted, since a carrier is held only weakly or loosely, and a distortion that wasn't calculated might trap it. If it is counted, then by HSE06's own states, at +2, +1, 0 and −1, the metastable (+2/+1) lies 0.46 eV below the conduction-band bottom, and the uncounted state at a charge of +1 misses being stable by 0.36 eV.", "HSE06 often makes so wide a gap too narrow, by a few tenths of an eV or, in the widest, by over 2 eV, so levels may lie further from one edge or both than is given, and one just inside the true gap may be missed."], "on DD-RSH-CAM": ["Our DFT code then relaxed the perfect cell and five of the defect's structures in DD-RSH-CAM, on the same lattice. The perfect cell's atoms hardly moved. The valence-band top and the gap of 6.40 eV are DD-RSH-CAM's by our DFT code for the crystal's own cell, whose atoms were relaxed likewise, but on a k-mesh and with its symmetry kept. That hardly changed the gap. DD-RSH-CAM's share of exact exchange falls from 100% at short range to 24% at long range, which is the inverse of the crystal's electronic permittivity, and is half way between at 0.3 Å.", "The study in r²SCAN has these doubts. A charge more negative than 0 would be unusual for this defect, and isn't counted. Whether a charge more negative than 0 is stable isn't known, since that turns on an energy that this method can't give. The hybrid started only from what was supplied, and from that study's structures, so a level beside a charge of −1 isn't settled here either.", "At each structure's end our DFT code searched for a lower electronic state, with the net spin free. The atoms were held in that search, so it can miss a state that is lower only once they have moved. For the states that count it found none more than 0.03 eV lower.", "Last, this hybrid relaxed the defect straight from each supplied structure. At 0 and −1 that gave the state that counts, whose gain on relaxing is from there.", "With r²SCAN, VASP also relaxed the states that are stable or nearly so in a larger supercell, of 156 atoms whose images lie 12.3 Å apart, and corrected them likewise. That changed their energies by −0.10 eV at +2, +0.19 eV at 0 and +0.15 eV at −1. DD-RSH-CAM wasn't run in that cell, and its energies at those charges are given the same changes. Any other charge takes the change of the nearest one that was repeated.", "As the Fermi level rises through the gap, the defect's charge seems to go from +2 to 0, then −1. (+2/0) isn't settled: at a charge of +1, the search for a trapped electron found, as its lowest, one that has at most a quarter of its orbital on any one atom, and whose depth this method can't give. Such a carrier can still be a small polaron that one atom shares with its neighbours. By r²SCAN or r²SCAN+rVV10, with the self-interaction taken out, most that we examined had over two thirds of their orbital on seven atoms. Whatever that state's energy, the charges +2 and 0 cross 5.39 eV above the valence-band top and 1.01 eV below the conduction-band bottom. The charge of 0 may not be stable at all, since the state at a charge of +1 may lie lower. (0/−1) isn't settled, and came out 6.04 eV above the valence-band top and 0.36 eV below the conduction-band bottom.", "Counting from the valence-band top, the study from r²SCAN's energies, in HSE06's gap of 5.6 eV, has (+2/0) unsettled at 4.87 eV; (0/−1) at 5.47 eV. That puts (0/−1) 0.13 eV below HSE06's conduction-band bottom. Not all of that study's levels are settled.", "At a charge of +2, it has 6 N at 2.00 to 2.27 Å and 3 Al at 2.28 Å. At a charge of 0, it has 4 N at 1.95 to 2.13 Å and 1 Al at 2.37 Å, and one Al atom has moved 1.9 Å away from it. At a charge of −1, with one unpaired electron and 43% of the atoms' spin on four Al, it has 4 N at 1.96 to 2.11 Å and 1 Al at 2.37 Å, and one Al atom has moved 1.8 Å away from it.", "The defect's own relaxation in DD-RSH-CAM gained 0.00 eV at +2, 0.01 eV at 0 and 0.01 eV at −1.", "The following capture's numbers are only for information, and aren't settled, since one of its two states isn't counted as stable. At a charge of −1 the defect can capture a hole from the valence-band top, which frees 6.04 eV. The atoms then move, by 1.6 amu^½ Å in mass-weighted distance, and give 0.82 eV to phonons, so the emission peaks at 5.22 eV. Of that relaxation, 0.19 eV is the correction for the cell's size, mostly for the ions' polarisation beyond it. The motion and its forces are only those within the cell. By the forces that set off that motion, the phonons' mean energy is 75 meV, and so the Huang–Rhys factor is 11. That makes the band 0.59 eV wide at half its height in the cold, and 0.62 eV at 300 K. The two states' parabolas cross 8.3 eV up, which is the classical barrier to capture without light. Any error in DD-RSH-CAM's gap passes into these energies.", "At a charge of −1 the defect has more electrons than its kind usually holds. The extra electrons may be trapped on the host's atoms beside it, and no run shows whether they would be lower if trapped far away. The study stops at a charge of −1, though the defect may have room for more electrons. So a level may be missing where the Fermi level is high.", "These further numbers aren't settled. A state at a charge of +1 isn't counted, since a carrier is held only weakly or loosely, and a distortion that wasn't calculated might trap it. If it is counted, then by DD-RSH-CAM's own states, at +2, +1, 0 and −1, the metastable (+2/+1) lies 0.61 eV below the conduction-band bottom, and the uncounted state at a charge of +1 misses being stable by 0.40 eV."]}, "run_times": ["HSE06 single point, with a search for lower states, in our DFT code (64 atoms): 76 s on 8 vCPUs (AMD EPYC).", "HSE06 relaxation, with a search for lower states, in our DFT code (64 atoms): 37 s on 8 vCPUs (AMD EPYC).", "HSE06 band edges of the host in our DFT code, 2 runs (4 atoms): 5 to 7 s each on 16 vCPUs (AMD EPYC, Intel Xeon).", "HSE06 relaxation of the host's own cell in our DFT code (4 atoms): 16 s on 8 vCPUs (Intel Xeon).", "HSE06 relaxation, with a search for lower states, in our DFT code, 3 runs (65 atoms): 10 to 27 s each on one H200.", "DD-RSH-CAM single point, with a search for lower states, in our DFT code (64 atoms): 127 s on 8 vCPUs (AMD EPYC).", "DD-RSH-CAM relaxation, with a search for lower states, in our DFT code (64 atoms): 60 s on 8 vCPUs (AMD EPYC).", "DD-RSH-CAM band edges of the host in our DFT code (4 atoms): 6 s on 16 vCPUs (AMD EPYC).", "DD-RSH-CAM relaxation of the host's own cell in our DFT code (4 atoms): 20 s on 8 vCPUs (Intel Xeon).", "DD-RSH-CAM relaxation, with a search for lower states, in our DFT code, 3 runs (65 atoms): 30 to 38 s each on one H200.", "HSE06 relaxation, with a search for lower states, in our DFT code, 2 runs (65 atoms): 12 to 20 s each on one H100.", "HSE06 single point, with a search for lower states, in our DFT code (65 atoms): 9 s on one H100.", "DD-RSH-CAM relaxation, with a search for lower states, in our DFT code, 2 runs (65 atoms): 17 to 23 s each on one H100.", "DD-RSH-CAM single point, with a search for lower states, in our DFT code (65 atoms): 10 s on one H100.", "HSE06 single point of a reference in our DFT code (2 atoms): 24 s on 8 vCPUs (AMD EPYC).", "r²SCAN single point, with a search for lower states, in our DFT code, 4 runs (64 to 65 atoms): 16 to 71 s each on 8 vCPUs (AMD EPYC, AMD EPYC 9755).", "r²SCAN single point of a reference in our DFT code (2 atoms): 3 s on 8 vCPUs (AMD EPYC).", "G₀W₀ of the host in our DFT code (4 atoms): 4 s on 16 vCPUs (AMD EPYC).", "G₀W₀ of a doped supercell in our DFT code (65 atoms): 53 s on 16 vCPUs (AMD EPYC)."]}